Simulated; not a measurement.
{"material": "perovskite SrTiO₃ with 1 Ga for Ti and 1 Nb for Ti in 8 formula units, in the lowest arrangement found, stress-free", "wanted": "its permittivity, soft modes and gap, as a capacitor's dielectric", "series": ["perovskite SrTiO₃ with 1 M for Ti and 1 Nb for Ti in 8 formula units, in the lowest arrangement found, stress-free: M changes", "perovskite SrTiO₃ with n times 1 Ga for Ti and 1 Nb for Ti, in the lowest arrangement found, stress-free: the share changes", "perovskite SrTiO₃ with 1 Ga for Ti and 1 M for Ti in 8 formula units, in the lowest arrangement found, stress-free: M changes", "perovskite SrTiO₃ with 1 Ga for Ti in 8 formula units, made neutral, in the lowest arrangement found, stress-free: what makes it neutral changes", "perovskite ATiO₃ with 1 Ga for Ti and 1 Nb for Ti in 8 formula units, in the lowest arrangement found, stress-free: A changes", "perovskite SrMO₃ with 1 Ga for M and 1 Nb for M in 8 formula units, in the lowest arrangement found, stress-free: M changes"], "method": "Plane-wave PAW DFT in VASP 6.6.1 (a patched build, r10 and r13), at 0 K and without spin, in a neutral periodic cell, Sr₈Ti₆GaNbO₂₄. It has a cutoff of 600 eV, mostly the GW potentials, a correction for Pulay stress, and 8 k-points, moved a quarter of a step off Γ. The learned potential PET-MAD relaxed all 3 distinct arrangements of the added and missing atoms. It then searched for distortions from 40 shaken starts, and PBEsol relaxed its lowest 3 minima and went on from the lowest. As the cell repeats, its added Nb and Ga atoms form endless rows of sites under 4 Å apart. Each functional relaxed the atoms and the lattice itself, and went on downhill wherever a vibration at Γ was unstable, alone or with a strain, whose stiffness was taken from the learned potential. So only distortions with this cell's period were tried. Force constants are by central differences: along all 117 directions in PBEsol, and along the soft and polar ones (23 in r²SCAN+rVV10 and 27 in the LDA) in the others, with PBEsol's between the rest. Optical permittivities and Born charges are by perturbation theory, which VASP doesn't have for meta-GGAs. So each permittivity that is labelled r²SCAN+rVV10 has that functional's structure and forces, but PBEsol's optical part and Born charges on that structure. For fields of 1 MV/cm, the atoms are relaxed at fixed strain under the field's forces on their zero-field Born charges, with the symmetry that the field leaves. Gaps are on a finer mesh through Γ. A hybrid's is for the r²SCAN+rVV10 structure, as PBEsol's gap there plus the hybrid's change from it on a coarse mesh. The dielectric-dependent hybrid is PBE0 with its share of exact exchange set to 1 over PBEsol's mean optical permittivity there. In r²SCAN+rVV10 the force on an atom of Ga has a numerical ripple as it crosses the real-space grid. That was measured by sliding the whole crystal rigidly, at one k-point, and taken off the force constants, though some of it remains in the structure and in the values in a field. ", "definitions": "Permittivities are relative and at fixed strain, for one domain with classical ions at 0 K, and have no part from moving walls, hopping defects or carriers. a, b and c are the conventional axes of the ideal perovskite structure, as this cell deforms them. Where it shears them, values along a, b and c are along the three perpendicular directions that lie nearest to them. A mean is a third of the trace. A numerical range is for every force constant being 0.1 eV/Å² stiffer or softer, and a permittivity is given as over a value where a direction that carries a dipole is too flat to resolve. The permittivity between two fields is the change in electric displacement over the change in field, each applied to the relaxed cell. An axis's soft mode is the lowest transverse vibration that gives at least a tenth of the ions' permittivity along it, or else the one that gives most. Where several give about a tenth, a slight change in the forces can change which that is. A negative frequency is an imaginary one. A polar distortion is one that allows a polarisation which the ions on their ideal sites wouldn't, and may be only a dopant's off-centring. Shifts are from the nearest ideal sites, less the anions' mean shift. Their polarisation has no part from the electrons, and includes that of the atoms that move around a dopant or vacancy, which isn't ferroelectricity. Space groups hold within 0.012 Å, and coordinations are Hoppe's effective ones. A cell's framework is the bonds of the cations on Ti's sites, up to 1.3 times each one's mean length. The cell counts as its phase while it keeps most of the ideal framework's bonds, gains few others, and keeps roughly its shape, so it may be tilted, distorted, or rebuilt around a dopant.", "known_errors": ["Against measurements, where the first method is judged by marks that were set beforehand. In these checks alone, a cell with any polar distortion counts as having a 1/ε of 0, since none of the measured crystals is ferroelectric.", "1/ε of titanates and KTaO₃ at room temperature, in r²SCAN+rVV10, PBEsol and the LDA: 5 values are off by a mean 46%, 61% and 32%, or with signs −43%, −61% and −12% (mark 20%). That misses. Scored again afterwards, with each polar cell's own permittivity: 5 values are off by a mean 36%, 42% and 32%, or with signs −33%, −41% and −12%.", "1/ε of rutile, titanates and BaZrO₃ under 50 K, in r²SCAN+rVV10, PBEsol and the LDA: 6 values are off by a mean 32%, 49% and 31%, or with signs −27%, −49% and −2.7% (mark 20%). That misses.", "1/ε between undoped oxides or their axes, in r²SCAN+rVV10, PBEsol and the LDA: 20 changes are off by 23%, 24% and 26% of their mean size (mark 50%); the sign is right in 20, 20 and 20 of 20 (mark 80%). That passes. Scored again afterwards, with each polar cell's own permittivity: 20 changes are off by 24%, 26% and 26% of their mean size; the sign is right in 20, 19 and 20 of 20.", "1/ε with doping or alloying, in rutile, perovskites and MgO, where Al in rutile has only a sign, in r²SCAN+rVV10, PBEsol and the LDA: 7 changes are off by 132%, 122% and 136% of their mean size (mark 50%); the sign is right in 8, 5 and 7 of 10 (mark 80%). That misses. Scored again afterwards, with each polar cell's own permittivity: 7 changes are off by 62%, 72% and 63% of their mean size; the sign is right in 8, 6 and 7 of 10.", "Whether a crystal, alloy or strained film is ferroelectric when cold, in r²SCAN+rVV10, PBEsol and the LDA: it's right in 17, 15 and 17 of 19 (mark 80%). That passes.", "SrTiO₃'s permittivity between ±1 MV/cm at room temperature, from a fit that is probably extrapolated, and which of two directions in rutile a field lowers more, in r²SCAN+rVV10, PBEsol and the LDA: 1 value is off by 39%, 54% and 17%, or with signs 39%, 54% and 17% (mark 30%); the sign is right in 1, 1 and 1 of 1 (mark 100%). That misses.", "Undoped oxides' soft modes at room temperature, in r²SCAN+rVV10, PBEsol and the LDA: 11 values are off by a mean 17%, 27% and 15%, or with signs −14%, −27% and −9% (mark 15%). That misses.", "Undoped oxides' lattice constants at room temperature, in r²SCAN+rVV10, PBEsol and the LDA: 12 values are off by a mean 0.2%, 0.3% and 1.2%, or with signs −0.2%, −0.3% and −1.2% (mark 0.5%). That passes.", "Undoped oxides' optical permittivity, which for the first method is PBEsol's on its structure, in r²SCAN+rVV10, PBEsol and the LDA: 7 values are off by a mean 15%, 16% and 15%, or with signs 15%, 16% and 15% (mark 10%). That misses.", "Undoped oxides' gaps, mostly optical ones, in HSE06, the dielectric-dependent hybrid, r²SCAN+rVV10, PBEsol and the LDA: 18 values are off by a mean 8%, 6%, 29%, 42% and 40%, or with signs −2.6%, 3.0%, −29%, −42% and −40% (mark 10%); 11 changes are off by 38%, 20%, 38%, 48% and 43% of their mean size (mark 50%); the sign is right in 10, 11, 10, 9 and 10 of 11 (mark 80%). That passes.", "Undoped SrTiO₃ is slightly ferroelectric here in r²SCAN+rVV10 and PBEsol, but not in the LDA, so a change that undoes this can raise its permittivity. The real crystal isn't polar even when cold, because of its ions' quantum motion, which is left out here.", "A ferroelectric cell's permittivity is that of one frozen domain. So a dopant or strain that makes it more polar can lower it here, and yet raise it at room temperature, by bringing the Curie point nearer. No such permittivity has a check against measurements.", "A finer k-mesh moved a soft mode's force constant by up to 0.1 eV/Å² in rutile, anatase and SrTiO₃, which is about 3% of a permittivity of 100, and 30% of one of 1,000. Equivalent axes can differ by as much. Four cases were repeated whole on finer meshes, which moved their gaps by under 1%.", "In the first 63 repeats in Quantum ESPRESSO, with other potentials, PBEsol's 1/ε differed by a median 3%. Soft crystals differed more: KTaO₃'s permittivity was about 330 here and 2,500 there, and BaO's 109 and 75.", "A doped cell is one arrangement, and not an average over them. So the arrangement, and the cell's shape, can decide the sign of a change, and of a trend with the share.", "The learned potential slightly favours polar forms. Of the first 135 cells that were searched again from another seed, two ended lower, by 1 and 4 meV per formula unit. "], "doubts": ["Some of these results are doubtful; see the notes after them."], "static_permittivity_along_a_b_c": {"r²SCAN+rVV10": [118, 1020, 120], "PBEsol": [119, 350, 121], "LDA": [145, 300, 146]}, "mean_static_permittivity": {"r²SCAN+rVV10": 420, "PBEsol": 197, "LDA": 197}, "principal_static_permittivities": {"r²SCAN+rVV10": [109, 128, 1020], "PBEsol": [111, 128, 352], "LDA": [136, 155, 300]}, "optical_permittivity_along_a_b_c": {"PBEsol on the r²SCAN+rVV10 structure": [5.8, 5.92, 5.8], "PBEsol": [5.76, 5.86, 5.76], "LDA": [5.85, 5.95, 5.84]}, "along b (the most polarisable axis in PBEsol)": {"static_permittivity's_numerical_range": {"r²SCAN+rVV10": [690, "no upper bound"], "PBEsol": [278, "no upper bound"], "LDA": [264, 352]}, "permittivity_between_fields_of_±1_MV_per_cm": {"r²SCAN+rVV10": 173, "PBEsol": 196, "LDA": 148}, "polarisation_gained_in_each_field_uC_per_cm2": {"r²SCAN+rVV10": [17.58, 12.87], "PBEsol": [23.71, 10.78], "LDA": [13.35, 12.63]}, "energy_stored_in_each_field_J_per_cm3": {"r²SCAN+rVV10": [4.46, 4.28], "PBEsol": [4.94, 4.23], "LDA": [4.97, 4.85]}}, "soft_mode_along_a_b_c_per_cm": {"r²SCAN+rVV10": [119, 37, 123], "PBEsol": [113, 28, 116], "LDA": [94, 79, 94]}, "its_share_of_the_ions'_permittivity": {"r²SCAN+rVV10": [0.12, 0.32, 0.37], "PBEsol": [0.2, 0.18, 0.39], "LDA": [0.17, 0.87, 0.4]}, "the_cell's_lowest_and_highest_optical_vibration_per_cm": {"PBEsol": [28, 836]}, "gap_eV": {"r²SCAN+rVV10": 2.39, "PBEsol": 2.07, "LDA": 2.0, "HSE06": 3.49, "dielectric-dependent hybrid": 3.53}, "dielectric-dependent_hybrid's_share_of_exact_exchange": 0.171, "space_group": {"r²SCAN+rVV10": "P1, with a polar distortion", "PBEsol": "P1, with a polar distortion", "LDA": "P1, with a polar distortion"}, "a_b_c_A": {"r²SCAN+rVV10": [3.901, 3.922, 3.901], "PBEsol": [3.894, 3.921, 3.894], "LDA": [3.854, 3.889, 3.854]}, "angles_deg": {"r²SCAN+rVV10": [90.0, 90.0, 90.0], "PBEsol": [90.0, 90.0, 90.0], "LDA": [90.0, 90.0, 90.0]}, "volume_per_formula_unit_A3": {"r²SCAN+rVV10": 59.67, "PBEsol": 59.45, "LDA": 57.76}, "mean_polar_shift_of_Ti_along_a_b_c_A": {"r²SCAN+rVV10": [-0.034, -0.013, 0.032], "PBEsol": [-0.038, -0.034, 0.036], "LDA": [-0.023, -0.003, 0.021]}, "polarisation_of_the_ions'_shifts_by_formal_charges_uC_per_cm2": {"r²SCAN+rVV10": 5.9, "PBEsol": 7.8, "LDA": 4.0}, "mean_angle_at_the_anions_that_join_octahedra_deg": {"r²SCAN+rVV10": 172.4, "PBEsol": 170.5, "LDA": 170.6}, "what_explains_them_in_r²SCAN+rVV10": {"by_element": {"Sr": {"mean_bond_A": 2.734, "shortest_bond_A": 2.618, "coordination": 11.3, "largest_shift_A": 0.09, "mean_PBEsol_born_charge_along_a_b_c_e": [2.53, 2.59, 2.53]}, "Ti": {"mean_bond_A": 1.951, "shortest_bond_A": 1.882, "coordination": 5.9, "largest_shift_A": 0.09, "mean_PBEsol_born_charge_along_a_b_c_e": [6.73, 7.14, 6.73]}, "Nb": {"mean_bond_A": 1.968, "shortest_bond_A": 1.949, "coordination": 6.0, "largest_shift_A": 0.02, "mean_PBEsol_born_charge_along_a_b_c_e": [8.16, 6.55, 8.15]}, "Ga": {"mean_bond_A": 1.977, "shortest_bond_A": 1.972, "coordination": 6.0, "largest_shift_A": 0.02, "mean_PBEsol_born_charge_along_a_b_c_e": [4.32, 4.27, 4.32]}, "O": {"largest_shift_A": 0.28, "mean_PBEsol_born_charge_along_a_b_c_e": [-3.05, -3.1, -3.05]}}, "framework's_bonds": {"ideal": 48, "lost": 0, "new": 0}, "valence_edge": {"over_the_mean_potential_at_the_oxygen_cores_eV": 122.26, "elements'_shares": {"O": 0.97}}, "conduction_edge": {"over_the_mean_potential_at_the_oxygen_cores_eV": 124.65, "elements'_shares": {"Ti": 0.78, "Nb": 0.15, "O": 0.05}}}, "changes": {"from": "perovskite SrTiO₃, stress-free", "1000 over the mean static permittivity": {"r²SCAN+rVV10": 0.9, "PBEsol": 2.0, "LDA": 3.6, "methods_agree_on_the_sign": "yes"}, "the permittivity between fields of ±1 MV/cm along the most polarisable axis": {"r²SCAN+rVV10": -66.0, "PBEsol": -71.0, "LDA": -47.0, "methods_agree_on_the_sign": "yes"}, "the gap, in eV": {"r²SCAN+rVV10": 0.01, "PBEsol": -0.05, "LDA": 0.02, "HSE06": 0.0, "dielectric-dependent hybrid": 0.11, "methods_agree_on_the_sign": "no"}}, "r²SCAN+rVV10_structure": {"cell_A": [[7.801, 0.0, -0.001], [0.0, 7.844, 0.0], [-0.001, 0.0, 7.801]], "fractional_positions": {"Sr": "0.9972 0.9902 0.0021; 0.9975 0.9904 0.5005; 0.9972 0.5090 0.0021; 0.9975 0.5089 0.5005; 0.5005 0.9903 0.0031; 0.4994 0.9902 0.4995; 0.5004 0.5088 0.0031; 0.4994 0.5089 0.4995", "Ti": "0.2427 0.2488 0.2496; 0.2485 0.7487 0.2503; 0.7442 0.2490 0.2582; 0.7478 0.2488 0.7567; 0.7489 0.7490 0.2512; 0.7494 0.7486 0.7511", "Nb": "0.2498 0.2501 0.7508", "Ga": "0.2497 0.7502 0.7506", "O": "0.2877 0.2498 0.0001; 0.0040 0.2503 0.2144; 0.2522 0.0027 0.2500; 0.2168 0.2508 0.4979; 0.9997 0.2505 0.7831; 0.2503 0.0016 0.7491; 0.2401 0.7508 0.0037; 0.9997 0.7506 0.2600; 0.2519 0.4984 0.2490; 0.2604 0.7499 0.4964; 0.9964 0.7502 0.7398; 0.2508 0.4988 0.7502; 0.7187 0.2507 0.9961; 0.5033 0.2506 0.2813; 0.7520 0.0006 0.2480; 0.7855 0.2502 0.4970; 0.5018 0.2501 0.7123; 0.7503 0.0027 0.7482; 0.7601 0.7502 0.0004; 0.5022 0.7503 0.2400; 0.7523 0.5005 0.2484; 0.7401 0.7507 0.4979; 0.5036 0.7506 0.7600; 0.7500 0.4985 0.7476"}}, "notes_on_the_results": {"doubts": ["In r²SCAN+rVV10 and PBEsol a vibration that carries a dipole is so soft that the static permittivity along b (the most polarisable axis in PBEsol) is uncertain by more than 20%.", "The functionals differ more than twofold on the static permittivity along b (the most polarisable axis in PBEsol).", "In r²SCAN+rVV10 and PBEsol a field of 1 MV/cm seems to switch the cell to another polarisation or form, which may even lie slightly lower, so the permittivity between the fields includes that jump, and may not be reversible.", "In r²SCAN+rVV10, PBEsol and the LDA the cell is polar, so its permittivity may be a frozen ferroelectric's, and far from that at room temperature."]}, "run_times": ["a search with the learned potential PET-MAD (40 atoms): 267 s on 16 vCPUs (AMD EPYC).", "PBEsol relaxation in VASP, 5 runs (40 atoms): 429 to 1,264 s each on 32 vCPUs (AMD EPYC, Intel Xeon).", "PBEsol forces on displaced atoms in VASP, 13 runs (40 atoms): 1,680 to 2,277 s each on 32 vCPUs (AMD EPYC, Intel Xeon).", "r²SCAN+rVV10 relaxation in VASP, 2 runs (40 atoms): 1,443 to 1,634 s each on 32 vCPUs (AMD EPYC).", "PBEsol permittivity and Born charges by perturbation theory in VASP, 2 runs (40 atoms): 1,829 to 2,412 s each on 32 vCPUs (AMD EPYC, Intel Xeon).", "r²SCAN+rVV10 forces on displaced atoms in VASP, 9 runs (40 atoms): 1,006 to 1,626 s each on 32 vCPUs (AMD EPYC, Intel Xeon).", "r²SCAN+rVV10 forces on a crystal that slides across the grid in VASP, 3 runs (40 atoms): 325 to 2,198 s each on 16 vCPUs (AMD EPYC).", "r²SCAN+rVV10 relaxation under constant forces in VASP, 8 runs (40 atoms): 554 to 2,171 s each on 32 vCPUs (AMD EPYC, Intel Xeon).", "r²SCAN+rVV10 levels on a fine mesh in VASP (40 atoms): 1,359 s on 32 vCPUs (AMD EPYC).", "PBEsol relaxation under constant forces in VASP, 2 runs (40 atoms): 764 to 1,005 s each on 32 vCPUs (AMD EPYC, Intel Xeon).", "PBEsol levels on a fine mesh in VASP, 2 runs (40 atoms): 462 to 727 s each on 32 vCPUs (AMD EPYC, Intel Xeon).", "LDA relaxation in VASP (40 atoms): 835 s on 32 vCPUs (AMD EPYC).", "LDA forces on displaced atoms in VASP, 6 runs (40 atoms): 292 to 1,196 s each on 32 vCPUs (AMD EPYC, Intel Xeon).", "LDA permittivity and Born charges by perturbation theory in VASP (40 atoms): 1,614 s on 32 vCPUs (AMD EPYC).", "LDA relaxation under constant forces in VASP, 3 runs (40 atoms): 140 to 1,219 s each on 32 vCPUs (AMD EPYC).", "LDA levels on a fine mesh in VASP (40 atoms): 743 s on 32 vCPUs (AMD EPYC).", "HSE06 single point in VASP (40 atoms): 1,373 s on 32 vCPUs (AMD EPYC).", "dielectric-dependent hybrid single point in VASP (40 atoms): 920 s on 32 vCPUs (Intel Xeon)."]}